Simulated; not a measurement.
{"formula": "SbS2", "space_group": "C2/m", "property": "effective masses", "method": {"name": "r²SCAN+rVV10 without spin–orbit coupling or phonons, as the bare bands' conductivity masses, averaged over each edge's carriers at 300 K", "program": "The DFT code and BoltzTraP2 26.3.1", "known_error": "In our tests against HSE06 with spin–orbit coupling, r²SCAN's mean masses were 8% off for the electrons of 12 semiconductors and 13% off for the holes of nine, which were mostly too light."}, "notes": ["The layers lie in the ab plane.", "A carrier's mass is the harmonic mean over directions.", "The distance to the next band is the least at one k-point, among the states within 0.1 eV of the edge.", "Spin–orbit coupling on its heavy atoms can change the masses markedly.", "Coordinates of k are in the reciprocal axes of the conventional cell.", "The remaining notes are on the crystal's structure and ground state.", "The gap in r²SCAN+rVV10 is typically 20 to 30% too narrow, by our tests."], "values": {"electron_mass_mₑ": 0.53, "electron_masses_by_direction_mₑ": {"along b": 0.26, "at 3° from a": 0.83, "at 3° from the normal to the ab plane": 1.6}, "electron_mass_within_layers_mₑ": 0.4, "electron_density_of_states_mass_mₑ": 1.4, "effective_density_of_conduction_states_at_300_K_per_cm3": 4e+19, "conduction_bottom_at": "zone-boundary point k = (1, 0, 0)", "distance_to_the_next_conduction_band_eV": 0.19, "hole_mass_mₑ": 0.41, "hole_masses_by_direction_mₑ": {"along b": 0.28, "along a": 0.29, "normal to the ab plane": 3.3}, "hole_mass_within_layers_mₑ": 0.28, "hole_density_of_states_mass_mₑ": 0.91, "effective_density_of_valence_states_at_300_K_per_cm3": 2.2e+19, "valence_top_at": "near k = (0.99, 0.26, −0.49)", "distance_to_the_next_valence_band_eV": 0.07}, "structure": {"cell": {"a": 15.302, "b": 3.91, "c": 11.586, "beta": 124.03}, "sites": [["Sb", "4i", 0.1174, 0, 0.4148], ["Sb", "4i", 0.1868, 0, 0.0783], ["S", "4i", 0.168, 0, 0.8527], ["S", "4i", 0.2874, 0, 0.6442], ["S", "4i", 0.4187, 0, 0.4486], ["S", "4i", 0.4686, 0, 0.0597]], "relaxed_in": "r²SCAN+rVV10", "starting_structure": "a calculated one from the Open Quantum Materials Database"}, "ground_state": {"method": "r²SCAN+rVV10", "program": "dft", "energy_above_hull_meV_per_atom": 7, "magnetic_order": "none"}, "run_times": {"this_property": ["r²SCAN+rVV10 single point with band energies, 5 runs (12 atoms, 36 k-points): from 7 s (bands at 64 k-points) to 12 s (bands at 320 k-points) on 16 vCPUs (AMD EPYC), summing to 48 s.", "r²SCAN+rVV10 single point with band energies (12 atoms, 36 k-points, bands at 1 k-point): 8 s on 4 vCPUs (AMD EPYC).", "BoltzTraP2, band interpolation and Boltzmann transport (12 atoms, 5 bands, 568 irreducible k-points): 6 s on 4 vCPUs (Intel Xeon).", "Together these used 14 vCPU-minutes."]}}